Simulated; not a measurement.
{"formula": "ZnSc2S4", "space_group": "Fd-3m", "property": "point defect", "of": {"defect": "Li on Zn's site"}, "method": {"name": "r²SCAN supercell at one k-point, searched from several starting structures in PBEsol, corrected for its size, and set against HSE06's band edges", "program": "VASP 6.6.1, with our DFT code for the band edges and the permittivity, and pydefect 0.10.1 for the correction", "known_error": "Twenty-four acceptors' levels were 0.26 eV from measured ones on average, and mostly too deep; formation energies were 0.5 eV off for Schottky and Frenkel pairs, nearly all in halides, and a like calculation of neutral oxygen vacancies was 0.8 eV off."}, "notes": ["Charges from +1 to −1 were calculated, in a supercell of 56 atoms whose images lie 10.5 Å apart. There, at one mean-value k-point, away from Γ, VASP relaxed ten defect structures with PBEsol, and then, with r²SCAN, the best at each charge that the defect held. A relaxation stops, often at its first step in the second functional, once it is predicted to gain under 4 meV more in the first or 8 meV in the second, and that gain is counted. One that runs out of steps may have up to 50 meV left. The size correction (after Kumagai and Oba) uses a static permittivity of 15.4.", "Only the nearest neighbours are listed, so longer bonds may be left out."], "caution": "Some of these results are doubtful; see the notes after them.", "structure": {"origin_choice": 2, "cell": {"a": 10.491}, "sites": [["Zn", "8a", 0.125, 0.125, 0.125], ["Sc", "16d", 0.5, 0.5, 0.5], ["S", "32e", 0.2545, 0.2545, 0.2545]], "relaxed_in": "r²SCAN", "starting_structure": "a calculated one from the Materials Project"}, "values": {"host_band_gap_eV": 1.57, "stable_charges": [0, -1], "transition_levels": [{"charges": "0/-1", "above_valence_band_eV": 0.05, "below_conduction_band_eV": 1.52, "kind": "shallow acceptor"}], "formation_energy_with_fermi_level_at_valence_band_top_eV": {"0": 1.15, "-1": 1.2}, "formation_energy_with_fermi_level_in_mid_gap_eV": 0.41, "growth_for_these_energies": {"favours_the_defect": "most", "chemical_potentials_from_elements_at_0_K_eV": {"Li": -2.6, "Zn": -1.96}, "in_equilibrium_with": ["elemental S", "solid Sc₂S₃ from the Materials Project", "solid ZnS from the Materials Project", "solid LiScS₂ from the Materials Project"]}}, "ground_state": {"method": "r²SCAN", "program": "our DFT code", "energy_above_hull_meV_per_atom": 3, "magnetic_order": "none"}, "notes_on_the_results": {"notes": ["Aligned by the mean electrostatic potential, HSE06's valence-band top lies 0.35 eV below r²SCAN's, and its conduction-band bottom 0.28 eV above r²SCAN's, whose gap is 0.94 eV with the supercell's settings. Unless it is said below, a deep level stays put while those edges move, so its depth changes by that edge's shift.", "The level (0/−1) is shallow: no deeper state of its hole was found by a search that began in PBEsol, and a hydrogen-like model with a calculated band mass of 0.87 free-electron masses binds it by roughly 0.05 eV.", "At a charge of −1, it has 4 S at 2.42 to 2.46 Å, where Zn had 4 S at 2.35 Å.", "These energies put the crystal 3 meV per atom above its competing phases of other formulas, which is within the functional's error, so it is taken as level with them, which narrows the chemical potentials' range or fixes them.", "With the Fermi level at the valence-band top, the formation energy is 2.21 eV at a charge of +1. By these runs that charge is never stable, and in a larger cell the defect may not keep it.", "With the Fermi level less than 0.37 eV below the conduction-band bottom its energy is below zero, so it would form until it had pushed the Fermi level back.", "The remaining notes are on the crystal's structure and ground state.", "Learned potentials relaxed some other structures of this formula and put them higher, and DFT didn't calculate them, so one may still be lower.", "At its size, the gap in r²SCAN is typically 20 to 40% too narrow, by our tests, and can be under half the real one."]}, "run_times": {"this_property": ["Our DFT code, r²SCAN single point (14 atoms, 3×3×3 k-mesh): 7 s on 4 vCPUs (AMD EPYC).", "Our DFT code, HSE06 single point (14 atoms, 4×4×4 k-mesh): 33 s on 16 vCPUs (AMD EPYC).", "Our DFT code, r²SCAN single point with band energies (14 atoms, 4×4×4 k-mesh, bands at 4 k-points): 10 s on 4 vCPUs (AMD EPYC).", "Our DFT code, r²SCAN DFPT Γ-point phonons, permittivity and Born charges with their ground state (14 atoms, 5×5×5 k-mesh, further k-points of its own for the field's response): 49 s on 16 vCPUs (AMD EPYC).", "pydefect, finite-size charge corrections, 9 runs: 2 to 3 s each on 4 vCPUs, summing to 23 s.", "Its runs, timed or not, include those on the perfect crystal, and any on an element, but not those behind its hull of competing phases."]}}